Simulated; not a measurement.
{"formula": "FePSe", "space_group": "P2_1/c", "property": "lattice thermal conductivity", "of": {"temperature_K": 600}, "method": {"name": "the phonons' Boltzmann equation with three-phonon, four-phonon and isotope scattering, and wave-like tunnelling between branches, on forces from r²SCAN", "program": "The DFT code, phono3py 4.13 and FourPhonon 1.3, with our own scripts for the force constants", "known_error": "In our test of r²SCAN near 300 K on 44 crystals that are bonded in three dimensions, it lay typically 13% above single crystals' measured values and 50% above polycrystals', and one in ten was off by a factor of 2."}, "notes": ["The crystal is taken as perfectly ordered, and any mixing of its elements on one kind of site, as in a solid solution, would usually lower the conductivity, and greatly if their masses differ widely.", "The conductivity is a mean over directions, for the perfect lattice as it is at 0 K, whether or not that survives to this temperature.", "The force constants were fitted to the forces in 118 randomly displaced supercells, with Born charges found by perturbation theory with r²SCAN.", "The strongest bonds set the cubic forces' share, which says little of a loosely held atom.", "The carriers' medians are weighted by the heat that each mode carries, and that of the free path needn't be the product of the other two. These medians follow whichever modes still carry the heat, so more scattering can raise them.", "Branches are counted from the lowest at each wavevector.", "The phonons' mesh has 729 wavevectors, and a listed mode's share of the heat is that of all its equivalent wavevectors together. The modes nearest Γ also stand for the longer waves that the mesh misses, so their shares, and those of the lowest frequencies, depend on the mesh.", "Tunnelling between branches is in the conductivity, and is left out of the shares of the heat and of the medians.", "The grains' walls are taken to scatter every phonon. The values by axis within one grain have the bulk crystal's tunnelling.", "Wavevectors q are in the reciprocal axes of the conventional cell."], "caution": "The crystal's structure or ground state is in some doubt; see the notes after the results.", "values": {"conductivity_W_per_m_K": 14, "conductivity_by_axis_W_per_m_K": {"a": 14, "b": 15, "c": 16}, "principal_conductivities_W_per_m_K": [12, 15, 16], "isotopically_pure_conductivity_W_per_m_K": 15, "conductivity_in_100_nm_grains_W_per_m_K": 9.9, "conductivity_by_axis_within_one_100_nm_grain_W_per_m_K": {"a": 9.2, "b": 11, "c": 11}, "frequency_below_which_heat_is_carried_in_100_nm_grains_cm-1": {"50%": 127, "90%": 264}, "percent_of_heat_by_the_lowest_three_branches_in_100_nm_grains": 66, "lattice_thermal_diffusivity_mm2_per_s": 5.2, "isochoric_heat_capacity_MJ_per_m3_K": 2.76, "heat_carriers": {"median_free_path_nm": 38, "median_speed_km_per_s": 3.8, "median_lifetime_ps": 9.3, "percent_of_heat_capacity_that_carries_half_the_heat": 2.1}, "frequency_below_which_heat_is_carried_cm-1": {"50%": 110, "90%": 248}, "percent_of_heat_by_frequency_cm-1": {"0 to 50": 11, "50 to 100": 30, "100 to 150": 34, "150 to 200": 11, "200 to 250": 4, "250 to 300": 6, "over 300": 4}, "percent_of_heat_by_branch": {"1": 30, "2": 20, "3": 24, "4": 4, "5": 3, "6": 1, "7 to 36": 17}, "modes_that_carry_the_most_heat": [{"branch": 3, "at": "q = (1/9, 0, −1/9)", "equivalent_wavevectors": 2, "frequency_cm-1": 54, "speed_km_per_s": 6.8, "lifetime_ps": 37, "percent_of_heat": 1.5}, {"branch": 3, "at": "q = (0, 0, 1/9)", "equivalent_wavevectors": 2, "frequency_cm-1": 51, "speed_km_per_s": 7.3, "lifetime_ps": 25, "percent_of_heat": 1.1}, {"branch": 3, "at": "q = (1/9, 0, 0)", "equivalent_wavevectors": 2, "frequency_cm-1": 50, "speed_km_per_s": 7.0, "lifetime_ps": 27, "percent_of_heat": 1.1}, {"branch": 3, "at": "q = (0, 1/9, 1/9)", "equivalent_wavevectors": 4, "frequency_cm-1": 67, "speed_km_per_s": 7.0, "lifetime_ps": 16, "percent_of_heat": 1.1}, {"branch": 1, "at": "q = (0, 0, 1/9)", "equivalent_wavevectors": 2, "frequency_cm-1": 26, "speed_km_per_s": 4.0, "lifetime_ps": 81, "percent_of_heat": 1.1}, {"branch": 3, "at": "q = (1/9, 1/9, 0)", "equivalent_wavevectors": 4, "frequency_cm-1": 67, "speed_km_per_s": 6.8, "lifetime_ps": 16, "percent_of_heat": 1.1}, {"branch": 1, "at": "q = (1/9, 0, 0)", "equivalent_wavevectors": 2, "frequency_cm-1": 26, "speed_km_per_s": 3.9, "lifetime_ps": 82, "percent_of_heat": 1.1}, {"branch": 3, "at": "q = (1/9, 1/9, −1/9)", "equivalent_wavevectors": 4, "frequency_cm-1": 73, "speed_km_per_s": 7.0, "lifetime_ps": 14, "percent_of_heat": 1.0}], "heat_capacity_weighted_anharmonic_linewidth_percent_of_frequency": 0.5, "cubic_forces_at_classical_thermal_displacements_percent_of_harmonic": 16, "four_phonon_percent_of_heat_carrying_phonons_scattering": 6, "tunnelling_percent_of_conductivity": 2}, "structure": {"cell": {"a": 5.71, "b": 5.684, "c": 5.768, "beta": 112.29}, "sites": [["Fe", "4e", 0.2356, 0.0077, 0.2131], ["P", "4e", 0.3578, 0.1329, 0.6202], ["Se", "4e", 0.1619, 0.6273, 0.3163]], "relaxed_in": "r²SCAN", "starting_structure": "a calculated one from the Materials Project"}, "ground_state": {"method": "r²SCAN", "program": "dft", "energy_above_hull_meV_per_atom": 124, "magnetic_order": "none"}, "notes_on_the_results": {"notes": ["The direction of the lowest principal value lies 18° from the normal to b and c.", "The conductivity would be 10% higher without four-phonon scattering, and 1% lower in the relaxation-time approximation.", "Our own correction for the longest sound waves, which phono3py's mesh samples poorly, gives 8% of the conductivity.", "By the fitted force constants, the lowest optical mode at Γ is 143 cm⁻¹, with 73% of its kinetic energy on Se, 15% on Fe and 12% on P; and the lowest mode of the waves that double the cell, at q = (1/2, 0, 0), is 98 cm⁻¹, moving the atoms mostly along c, with 60% of its kinetic energy on Se, 27% on Fe and 13% on P.", "A separate calculation of its harmonic spectrum, by frozen waves, found no imaginary mode at its own wavevectors.", "The remaining notes are on the crystal's structure and ground state.", "Another structure of this formula, one from OQMD in space group P2_1/c too but with its atoms arranged differently, lies 121 meV per atom below the crystal.", "In the search of magnetic orders, one start lost its moments as it relaxed, and ended about 121 meV per atom below the ground state that is given, in another structure. So the crystal has a lower form.", "In r²SCAN, a gap as narrow as this crystal's is often half the real one, or less."]}, "run_times": {"this_property": ["Drawing of randomly displaced supercells: 1 s on 4 vCPUs (Intel Xeon).", "r²SCAN single point, 122 runs: from 17 s (36 atoms, 30 k-points) to 2.3 min (60 atoms, 30 k-points) on 16 vCPUs, summing to 83 min.", "r²SCAN DFPT permittivity and Born charges with their ground state (12 atoms, 252 k-points, further k-points of its own for the field's response): 55 s on 16 vCPUs (AMD EPYC).", "phono3py and FourPhonon, phonon Boltzmann transport with three-phonon scattering and randomly sampled four-phonon processes, after a fit of force constants to given forces (12 atoms, 729 three-phonon q-points): 7.8 min on 16 vCPUs (AMD EPYC).", "Together these used 25 vCPU-hours."]}}